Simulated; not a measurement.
{"formula": "Cu3AsS4", "space_group": "Pmn2_1", "property": "surface energy and band edges", "of": {"face": "(1 1 0)", "termination": "CuS, with CuS at 0.37 Å and CuS at 1.17 Å beneath it as cut"}, "method": {"name": "r²SCAN on a slab, with HSE06 for the band edges that are marked so", "program": "dft", "known_error": "In our tests on ten faces, ionisation energies were on average 0.4 eV off in HSE06 and 0.8 in r²SCAN, and up to 1.1 and 1.7 too low (MgO), and seven faces' affinities 0.3 and 0.4 eV off on average, and up to 0.9 and 1.2; the surface energy is untested."}, "notes": ["The cut breaks 10.0 Cu–S (2.28 to 2.31 Å) bonds per nm², for the two new faces together.", "The slab is bare and stoichiometric. A learned potential (PET-OMat) chose its cut and starting positions, from which r²SCAN relaxed it, with its middle held. A reconstruction may have been missed.", "The remaining notes are on the crystal's structure and ground state.", "r²SCAN puts Cu's and Ag's filled d levels too high, so such a compound's gap is typically 0.6 to 1.1 eV too narrow, and can close."], "values": {"surface_energy_J_per_m2": 0.26, "ionisation_energy_eV": 4.89, "electron_affinity_eV": 4.73, "ionisation_energy_hse06_eV": 5.41, "electron_affinity_hse06_eV": 4.46, "gap_at_face_eV": 0.16, "tensile_surface_stress_averaged_over_directions_N_per_m": -0.4, "outer_atoms_move_out_from_slab_middle_A": {"Cu": -0.57, "S": 0.06}}, "structure": {"cell": {"a": 7.373, "b": 6.407, "c": 6.127}, "sites": [["Cu", "2a", 0, 0.1595, 0], ["Cu", "4b", 0.2494, 0.3285, 0.5047], ["As", "2a", 0, 0.83, 0.498], ["S", "2a", 0, 0.1575, 0.3719], ["S", "2a", 0, 0.8268, 0.8646], ["S", "4b", 0.2489, 0.6626, 0.3747]], "relaxed_in": "r²SCAN", "starting_structure": "a measured one from the Crystallography Open Database", "slab": {"atoms": 80, "thickness_A": 24.2, "surface_cell": {"a": 6.13, "b": 9.77, "gamma": 90.0}}}, "ground_state": {"method": "r²SCAN", "program": "dft", "energy_above_hull_meV_per_atom": 24, "magnetic_order": "none"}, "run_times": {"this_property": ["The learned potential PET-OMat, first guess at the structure, which DFT may not use (16 atoms): 8 s on 4 vCPUs (AMD EPYC).", "The learned potential PET-OMat, screening and relaxations of candidate slabs, 3 runs (at most 128 atoms): from 48 s (1 face) to 8.1 min (13 faces) on 16 vCPUs (AMD EPYC), summing to 9.9 min.", "r²SCAN relaxation in a fixed cell, 10 runs (cell with vacuum): from 25 s (32 atoms, 12 k-points, 4 steps) to 1.9 min (48 atoms, 36 k-points, 5 steps) on 16 vCPUs (AMD EPYC), summing to 10 min.", "r²SCAN single point, 13 runs: from 18 s (48 atoms, 6 k-points, cell with vacuum) to 4.3 min (48 atoms, 72 k-points, cell with vacuum) on 16 vCPUs, summing to 20 min.", "r²SCAN single point, 6 runs: from 26 s (16 atoms, 105 k-points) to 71 s (32 atoms, 20 k-points, cell with vacuum) on 4 vCPUs (AMD EPYC), summing to 4.2 min.", "r²SCAN single point with band energies, 2 runs (cell with vacuum): 71 s (48 atoms, 20 k-points, bands at 16 k-points) and 2.3 min (80 atoms, 15 k-points, bands at 14 k-points) on 16 vCPUs (AMD EPYC).", "r²SCAN single point with band energies, 2 runs (16 atoms, bands at 1 k-point): 18 s (64 k-points) and 27 s (54 k-points) on 4 vCPUs.", "HSE06 single point with band energies, 2 runs (16 atoms, 54 k-points): 46 s (bands at 2 k-points) and 66 s (bands at 4 k-points) on 16 vCPUs.", "HSE06 single point, 5 runs: from 1.9 min (16 atoms, 54 k-points) to 4.5 h (48 atoms, 6 k-points, cell with vacuum) on 16 vCPUs, summing to 5.4 h.", "Together these used 99 vCPU-hours.", "These runs were for 4 cuts of its faces together."]}}